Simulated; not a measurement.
{"formula": "Na2Ti3O7", "space_group": "P2_1/m", "property": "an insulator's quasiparticle gap, with spin–orbit coupling", "method": {"name": "G₀W₀ with spin–orbit coupling, starting from the crystal as relaxed in r²SCAN", "program": "dft", "run_in": "G₀W₀ from r²SCAN", "as_run": ["G₀W₀ from r²SCAN, by the DFT code, on the structure that r²SCAN relaxed in the DFT code, with the screening's full dependence on frequency and without phonons."], "in_general": "One step of many-body perturbation theory corrects the band edges, usually r²SCAN's. With elements beyond Ni, each then moves as spin–orbit coupling moves it in r²SCAN. Excitons and phonons are left out. On 23 heavy-atom crystals it missed measured gaps by 0.2 eV on average and 0.9 at worst, mostly too wide. Beyond those, CsF's was 0.8 too narrow. Those tests extrapolated the basis, where this calculation takes the DFT code's correction for it, and their errors needn't hold where compact d or f levels form a band edge. The DFT code calculates the quasiparticle levels, and r²SCAN's with and without the coupling. Our own scripts extrapolate the first in k-points, apply the DFT code's correction for the incomplete basis, interpolate them onto the crystal's denser bands, and add the coupling's effect.", "caveats": ["No parameter was fitted to measurement, but r²SCAN is G₀W₀'s usual start here because it came nearest to measured gaps in tests, which may have included this crystal."]}, "notes": ["G₀W₀ from r²SCAN, by the DFT code, on the structure that r²SCAN relaxed in the DFT code, with the screening's full dependence on frequency and without phonons."], "caution": "Some of these results are doubtful; see the notes after them.", "structure": {"cell": {"a": 8.551, "b": 3.784, "c": 9.137, "beta": 101.72}, "sites": [["Na", "2e", -0.0015, 0.25, 0.1585], ["Na", "2e", 0.1811, 0.25, 0.5854], ["Ti", "2e", 0.5313, 0.25, 0.2802], ["Ti", "2e", 0.6473, 0.25, 0.985], ["Ti", "2e", 0.7496, 0.25, 0.6763], ["O", "2e", 0.3034, 0.25, 0.3171], ["O", "2e", 0.415, 0.25, 0.0436], ["O", "2e", 0.5153, 0.25, 0.7535], ["O", "2e", 0.6497, 0.25, 0.4626], ["O", "2e", 0.7189, 0.25, 0.1876], ["O", "2e", 0.8255, 0.25, 0.9087], ["O", "2e", 0.9445, 0.25, 0.6532]], "relaxed_in": "r²SCAN", "starting_structure": "a measured one from the Crystallography Open Database"}, "values": {"band_gap_by_G₀W₀_in_eV": 5.09, "least_direct_gap_by_G₀W₀_in_eV": 5.11, "excess_of_the_least_direct_gap_over_the_band_gap_by_G₀W₀_in_eV": 0.03}, "notes_on_the_results": {"notes": ["Band gap by G₀W₀: 5.09 eV, indirect, from Γ to the zone-boundary point k = (0, 0, 0.5). The least direct gap is 5.11 eV, at Γ. Other k-points, in another valley or along a flat band, lie so near an edge in energy that whether the gap is direct is too close to tell. Taken at face value, the valence band is about as high at a point near k = (0.4, 0.42, −0.23) as at Γ, and the conduction band is 0.01 eV higher at the zone-boundary point k = (0.5, 0, −0.5) than at the zone-boundary point k = (0, 0, 0.5). Here k is in the reciprocal axes of the conventional cell. No atom is heavy enough for spin–orbit coupling to matter, so it wasn't calculated.", "In r²SCAN, G₀W₀'s two edge states lie 3.57 eV apart. With bare exact exchange in place of r²SCAN's exchange and correlation they would lie 16.0 eV apart, so screening takes back 11.0 eV. The quasiparticles' weights Z are 0.74 at the top and 0.74 at the bottom.", "Convergence: 48 k-points, with the screening and the empty bands cut off at 100 eV, give an unconverged 5.17 eV between the final edge states. Extrapolating the mesh, from 18 and 48 points, changes that by 0.00 eV. The DFT code's own correction for the incomplete basis, taken from two further runs on that finer mesh, one without it and one with it and with the program's own choice of bands and screening cutoff, changes those states' separation by −0.08 eV. The numerical error is about ±0.25 eV, mostly from the basis. That error's share from the basis isn't measured for this crystal, but is taken as 40% of the correction, and at least 0.25 eV.", "The compact d levels of Ti converge very slowly with the basis in GW, so where they form a band edge, the gap rests on the DFT code's correction for that basis, and may be off by a few tenths of an eV. But its accuracy isn't established for Ti, where the error may be larger."], "on_the_method": {"caveats": ["The compact d levels of Ti converge very slowly with the basis in GW, so where they form a band edge, the gap rests on the DFT code's correction for that basis, and may be off by a few tenths of an eV. But its accuracy isn't established for Ti, where the error may be larger.", "The numerical error is about ±0.25 eV, mostly from the basis. That error's share from the basis isn't measured for this crystal, but is taken as 40% of the correction, and at least 0.25 eV."], "uncertainty_of_the_calculation": {"band gap": "0.25 eV"}}}, "run_times": {"this_calculation": ["G₀W₀@r²SCAN quasiparticle energies with their ground state, 2 runs (24 atoms, 753 bands, 100 eV screening cutoff): 6.2 min (12 k-points) and 6.3 min (18 k-points) on 16 vCPUs (AMD EPYC).", "G₀W₀@r²SCAN quasiparticle energies with their ground state (24 atoms, 48 k-points, 753 bands, 100 eV screening cutoff): 21 min on 60 vCPUs (AMD EPYC).", "r²SCAN single point with band energies, 2 runs (24 atoms, 36 k-points): 9 s (bands at 9 k-points) and 19 s (bands at 14 k-points) on 4 vCPUs.", "G₀W₀@r²SCAN quasiparticle energies without the basis correction, with their ground state (24 atoms, 48 k-points, 753 bands, 100 eV screening cutoff): 5.9 min on 16 vCPUs (Intel Xeon).", "G₀W₀@r²SCAN quasiparticle energies with the basis correction, with their ground state (24 atoms, 48 k-points, 533 bands, 100 eV screening cutoff): 5.8 min on 16 vCPUs (Intel Xeon).", "Together these used 28 vCPU-hours."]}}